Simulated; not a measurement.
{"formula": "MnS", "space_group": "F-43m", "property": "the optical frequencies, with the atoms that move in each", "method": {"name": "lattice dynamics at Γ, starting from the crystal as relaxed in AM05", "program": "VASP 6.6.1", "run_in": "AM05", "as_run": ["VASP calculated the vibrations at Γ from displacements in AM05, for the relaxed crystal, in its magnetic order and averaged over that order's domains."], "in_general": "The harmonic frequencies at the zone centre of the primitive cell are calculated in the ground state's own method and magnetic order, for a metal or an insulator. They leave out the longitudinal shift, anharmonicity and the rest of the zone, so they can't show that a crystal is stable. Against 15 or more crystals' measurements, r²SCAN's and HSE06's highest frequency was typically 2 or 3% off, more if soft. Our DFT code gives the force constants, or VASP the forces on displaced atoms, from which our own scripts take them. The scripts impose the crystal's symmetry and the acoustic sum rule, and find the modes."}, "notes": ["VASP calculated the vibrations at Γ from displacements in AM05, for the relaxed crystal, in its magnetic order and averaged over that order's domains."], "values": {"lowest_optical_vibration_at_Γ_in_cm⁻¹": 303, "highest_vibration_at_Γ_without_the_longitudinal_shift_in_cm⁻¹": 303}, "structure": {"cell": {"a": 5.374}, "sites": [["Mn", "4a", 0, 0, 0], ["S", "4c", 0.25, 0.25, 0.25]], "relaxed_in": "AM05", "starting_structure": "a measured one from the Crystallography Open Database"}, "notes_on_the_results": {"notes": ["Optical vibrations at Γ in cm⁻¹: 303 (×3). Its kinetic energy is 63% S and 37% Mn. In a polar crystal these are the transverse frequencies.", "Each element's frequency in cm⁻¹, if one of its atoms moved in every primitive cell, all in step, with the other atoms held, as a root mean square over sites and directions: Mn 184 and S 240. That leaves out the forces between an atom and its own copies, the nearest 3.8 Å away, so an atom that moved alone could be far faster. The root mean square of all the frequencies at Γ, with the three acoustic ones as zero, is 214 cm⁻¹."]}, "run_times": {"this_calculation": ["VASP, AM05 forces in one displaced cell for Γ phonons, 4 runs (8 atoms, 147 k-points, spin-polarised): 2.4 to 2.8 min each on 16 vCPUs (Intel Xeon), summing to 10 min."]}}